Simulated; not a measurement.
{"formula": "ZnFe2O4", "space_group": "Fd-3m", "property": "relaxed structure and ground state", "method": {"name": "PBEsol", "program": "dft", "in_general": "The crystal is relaxed with density functional theory in a plane-wave PAW code, using PBEsol, a GGA functional, with spin. DFT starts from a learned potential's guess (PET-MAD or PET-OMat) where that lies near the starting structure, and from the starting structure too where the guess goes far. A few collinear magnetic orders are tried wherever a moment survives, and the relaxation keeps the starting symmetry unless such an order lowers it. All this is at 0 K, for perfectly ordered crystals, without zero-point energy, spin–orbit coupling, a Hubbard U or long-range dispersion forces.", "caveats": ["The ground state's runs didn't search the filling of the open d or f shell, so a state of lower energy, perhaps with a gap, may have been missed."]}, "caution": "Some of these results are doubtful; see the notes after them.", "values": {"volume_Å3_per_atom": 9.38, "density_g_per_cm3": 6.1, "formation_energy_eV_per_atom": -1.338, "band_gap_eV": 0.0, "magnetic_order": "ferromagnetic", "net_spin_moment_μB_per_formula_unit": 2.0, "largest_atomic_spin_moment_μB": 0.89}, "structure": {"origin_choice": 2, "cell": {"a": 8.067}, "sites": [["Zn", "8a", 0.125, 0.125, 0.125], ["Fe", "16d", 0.5, 0.5, 0.5], ["O", "32e", 0.2633, 0.2633, 0.2633]], "relaxed_in": "PBEsol", "starting_structure": "a measured one from the Crystallography Open Database", "before_relaxation": {"space_group": "Fd-3m", "origin_choice": 2, "cell": {"a": 8.441}, "sites": [["Zn", "8a", 0.125, 0.125, 0.125], ["Fe", "16d", 0.5, 0.5, 0.5], ["O", "32e", 0.2605, 0.2605, 0.2605]]}}, "measured": ["Measured at an unlisted temperature: a = 8.441 Å (Levy et al., Physics and Chemistry of Minerals, 2000; COD 9006893). The relaxed volume is 12.7% smaller. In the measured cell, the relaxed fractional coordinates put every atom within 0.05 Å of its measured place."], "notes_on_the_results": {"notes": ["Relaxed ZnFe₂O₄: space group Fd-3m, 14 atoms in the primitive cell, 9.38 Å³ per atom, 6.10 g/cm³", "Neighbours: Zn has 4 O at 1.93 Å [ZnO₄ tetrahedron]. Fe has 6 O at 1.92 Å [FeO₆ octahedron, angles 83 to 97°]. O has 3 Fe at 1.92 Å and 1 Zn at 1.93 Å. The shortest Fe–Fe distance is 2.85 Å, Zn–Fe 3.34 Å and Zn–Zn 3.49 Å.", "Formation energy: −1.338 eV per atom, from hcp Zn (space group P6_3/mmc), hcp Fe (space group P6_3/mmc, antiferromagnetic in PBEsol, unlike the real metal; PBEsol puts this form 37 meV per atom lower than bcc Fe) and O₂ molecules.", "Magnetism: undecided, since the states that were compared may fill their orbitals differently. The results here are for the one that ends lowest, which is ferromagnetic, with a net moment of 2.00 μB per formula unit (μ₀M = 0.355 T). The moments within atomic spheres, whose radii are about 0.4 of each atom's shortest bond and so grow with it, are Fe 0.89 μB.", "This is the lowest state found from 14 collinear starts. On the structure to which parallel spins first relaxed, rougher runs with fewer k-points give the states these energies in meV per Fe, by the share of Fe–Fe pairs that are opposed: 2/3 at 2.95 Å and 1/3 at 5.10 Å (3.5 μB on Fe), −65; 2/3 at 2.95 Å and 2/3 at 5.10 Å (3.4 μB on Fe), −46; half at 2.95 Å and half at 5.10 Å (3.4 μB on Fe), −8.9; 1/3 at 2.95 Å and 2/3 at 5.10 Å (3.5 μB on Fe), −1.6; parallel (3.2 μB on Fe), 0. With each relaxed and with the full k-points, the best other state lies 222 meV per Fe higher. The list leaves out the state without moments, which lies at +241.", "The rougher runs and the final ones disagree by far more than their k-points explain, so they probably reached different fillings of the orbitals. So the differences from parallel spins in the list aren't couplings of the spins and aren't counted as such, and the order is in doubt.", "The Fe ions lie on a symmetry axis with their d level partly filled. Uniform strains that split it led to no clearly lower state, but no run started from a Jahn–Teller distortion that alternates from ion to ion. So PBEsol could have missed a gap that needs such a distortion, or an order of the orbitals or charges.", "Band gap (PBEsol): none, so it is a metal. The density of states at the Fermi level, averaged over about 0.1 eV, is 0.85 per eV per atom. Its spin polarisation is 100%, in favour of the minority spin. It is a half-metal: the majority spin has a gap of 0.92 eV, with the Fermi level 0.68 eV above the gap's lower edge."], "on_the_method": {"caveats": ["The rougher runs and the final ones disagree by far more than their k-points explain, so they probably reached different fillings of the orbitals. So the differences from parallel spins in the list aren't couplings of the spins and aren't counted as such, and the order is in doubt."]}}, "run_times": {"this_calculation": ["PBEsol single point, 23 runs: from 2 s (14 atoms, 5×5×5 k-mesh, light settings) to 1.8 min (28 atoms, 150 k-points, spin-polarised) on 4 vCPUs (Intel Xeon), summing to 13 min.", "PBEsol single point, 7 runs (spin-polarised): from 12 s (14 atoms, 5×5×5 k-mesh, light settings) to 6.2 min (28 atoms, 294 k-points) on 16 vCPUs (Intel Xeon), summing to 16 min.", "PBEsol relaxation, 9 runs (spin-polarised): from 22 s (14 atoms, 9×9×9 k-mesh, 2 steps) to 8.8 min (28 atoms, 150 k-points, 7 steps) on 16 vCPUs (Intel Xeon), summing to 32 min.", "PBEsol single point with band energies (14 atoms, 9×9×9 k-mesh, bands at 72 k-points, spin-polarised): 19 s on 16 vCPUs (Intel Xeon).", "PBEsol single point with band energies, 2 runs (14 atoms, 9×9×9 k-mesh, spin-polarised): 17 s (bands at 16 k-points) and 18 s (bands at 17 k-points) on 4 vCPUs (Intel Xeon).", "Together these used 14 vCPU-hours."]}}